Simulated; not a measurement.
{"formula": "VNi2P2", "space_group": "P-3m1", "property": "relaxed structure and formation energy", "method": {"name": "r²SCAN", "program": "dft", "known_error": "On magnetic metals in our tests, it missed measured formation enthalpies by 0.08 eV per atom and volumes by 2% on average. Its competing phases and elements may have used any of our builds. Put on one zero, their energies agreed within 0.13 meV per atom in nine of ten, but about one magnetic run in fifty ended in another state."}, "notes": ["A learned potential took the relaxation's first steps, and DFT finished it. No distortion of lower symmetry was looked for, except any that an order of spins or orbitals brings, so the crystal may be unstable against one.", "The hull is built from a list of measured and predicted phases of these elements, in the same method. Most of those were relaxed by a learned potential and then loosely by DFT, which in a few left the potential's cell as it was.", "In our tests the cohesive energies of 22 transition metals missed by 0.4 eV per atom on average, and a compound carries its elements' errors in proportion.", "The states at the Fermi level are averaged over about 0.1 eV.", "The formation energy is relative to bcc V, ferromagnetic fcc Ni and black P (measured enthalpies usually start from red P or else from white P, which lies higher).", "Our list of phases has no other structure of this formula, so none was compared.", "r²SCAN can give a metal moments that are too large, or that the real one lacks, and can choose the wrong order."], "caution": "Some of these results are doubtful; see the notes after them.", "structure": {"cell": {"a": 3.638, "c": 5.583}, "sites": [["V", "1a", 0, 0, 0], ["Ni", "2d", "1/3", "2/3", 0.3487], ["P", "2d", "1/3", "2/3", 0.7506]], "relaxed_in": "r²SCAN", "before_relaxation": {"source": "a calculated one from the Alexandria database", "space_group": "P-3m1", "cell": {"a": 3.639, "c": 5.61}, "sites": [["V", "1a", 0, 0, 0], ["Ni", "2d", "1/3", "2/3", 0.347], ["P", "2d", "1/3", "2/3", 0.7532]]}}, "values": {"formation_energy_eV_per_atom": -0.634, "energy_above_hull_meV_per_atom": 68, "cohesive_energy_eV_per_atom": 4.78, "band_gap_eV": 0.0, "states_at_fermi_level_per_eV_per_atom": 0.73, "unenhanced_sommerfeld_coefficient_mJ_per_K2_per_mol_of_atoms": 1.72, "density_g_per_cm3": 5.98, "volume_Å3_per_atom": 12.8, "magnetic_order": "antiferromagnetic", "kind_of_order_is_decided_in_this_method": true, "net_moment_μB_per_formula_unit": 0.0, "dimensions_of_bonding": 3, "is_polar": false, "nearest_neighbours_Å": {"Ni–P": 2.17, "V–P": 2.52}, "neighbours": {"V": "6 P at 2.52 Å and 6 Ni at 2.86 Å [VP₆ octahedron]", "Ni": "4 P (3 at 2.17 and 1 at 2.24 Å), 3 Ni at 2.70 Å and 3 V at 2.86 Å [NiP₄ tetrahedron, angles 105 to 114°]", "P": "4 Ni (3 at 2.17 and 1 at 2.24 Å) and 3 V at 2.52 Å"}, "shortest_distances_of_other_pairs_Å": {"V–V": 3.64}, "lowest_mixture_of_other_formulas": [{"formula": "V2Ni3P3", "space_group": "Amm2", "share_of_atoms": 0.8, "formation_energy_eV_per_atom": -0.756, "structure_is_from": "our own calculations"}, {"formula": "Ni5P4", "space_group": "P6_3mc", "share_of_atoms": 0.15, "formation_energy_eV_per_atom": -0.504, "structure_is_from": "the Materials Project"}, {"formula": "NiP2", "space_group": "Pnnm", "share_of_atoms": 0.05, "formation_energy_eV_per_atom": -0.436, "structure_is_by_analogy": true}], "energy_above_that_mixture_meV_per_atom": 68}, "notes_on_the_results": {"notes": ["Through its 6 P, V shares edges with 6 V and 6 Ni, and corners with 12 Ni. Through its 4 P, Ni shares edges with 3 V and 3 Ni, and corners with 6 V and 6 Ni (Ni–P–Ni 114°).", "A non-collinear magnetic order, of which none was calculated, is likely to be lower.", "In its magnetic order, a distortion strains the crystal by up to 0.7%, which is averaged out in the structure that is given."]}, "run_times": {"relaxation_and_ground_state": ["The learned potential PET-OMat, first guess at the structure, which DFT may not use (5 atoms): 10 s on 4 vCPUs (AMD EPYC).", "r²SCAN single point, 8 runs: from 5 s (5 atoms, 700 k-points, light settings) to 16 s (5 atoms, 1,728 k-points, spin-polarised) on 4 vCPUs, summing to 77 s.", "r²SCAN single point, 7 runs (spin-polarised): from 7 s (10 atoms, 400 k-points, light settings) to 26 s (20 atoms, 252 k-points, light settings) on 16 vCPUs (AMD EPYC), summing to 1.7 min.", "r²SCAN relaxation, 2 runs (spin-polarised): 7 s (5 atoms, 700 k-points, 6 steps) and 10 s (10 atoms, 288 k-points, 5 steps) on 16 vCPUs (AMD EPYC).", "r²SCAN single point with band energies (10 atoms, 768 k-points, bands at 464 k-points, spin-polarised): 49 s on 16 vCPUs (Intel Xeon).", "Together these used 50 vCPU-minutes."]}}